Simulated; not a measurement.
{"material": "Pm-3m ZrRu(110) on Im-3m Fe(110)", "family": "joints between two conductors", "design": {"substrate": "Fe", "film": "ZrRu", "fit": 1}, "method": "One abrupt interface between two stoichiometric slabs in vacuum, at 0 K, with the film strained to the substrate. Indices are on the axes of each space group's standard setting. Each crystal was relaxed beforehand in r²SCAN+rVV10 in VASP. The learned potential PET-MAD ranked its faces and endings, and with D3 chose the arrangement, and but for magnetic metals and some other magnets set the film's thinning and inner displacements and each slab's far face, which DFT holds as they are. r²SCAN+rVV10 in our DFT code (PAW, 480 eV, dipole correction) relaxed up to 6 Å on each side of the interface, and the same atoms of each slab alone, for up to three pairs of endings. The values are those of the pair with the highest work of separation less the cost of its two cuts, which is the potential's less what the bare slabs gain in DFT.", "check_against_measurements": {"summary": "The works were compared with published values for 30 pairs. The 6 pairs of solid elements, whose values rest on estimated surface energies, were 0.27 J/m² off (root mean square), but the 24 of a metal on a carbide, nitride or boride, mostly measured as liquid drops and then raised by 28% (the median by which the solid metals' calculated surface energies exceed their liquids' measured surface tensions), were 1.3 J/m² too high on average, and their differences hardly beat predicting none (1.15 against 1.26 J/m²). The work functions of 41 faces, nearly all of elements, were 0.31 eV off, and 0.11 eV too low on average. Works between other compounds, and the distance, are unchecked. About a fifth of the library was added after this comparison: most of its magnets, ordered alloys and semimetals, every crystal of over 24 atoms, and those with Pr, Nd or a noble gas.", "properties": {"work of separation": {"bar": "missed, with an error in a change of 1.18 J/m², against a bar of 0.45 and 1.44 for predicting no change", "least_change_taken_as_resolved": "1.45 J/m²"}, "contact potential": {"bar": "missed, with an error in a change of 0.41 eV, against a bar of 0.30 and 0.82 for predicting no change", "least_change_taken_as_resolved": "0.45 eV"}}}, "warnings": ["Nothing tests how far the two crystals would react in time, or whether this interface could be grown. Other faces, endings or oxygen contents can give very different values."], "substrate": {"formula": "Fe", "space_group": "Im-3m", "lattice_lengths_A": [2.855, 2.855, 2.855], "face": "(110)", "cells_in_the_ending": 1, "outer_planes_before_relaxing": "Fe, Fe at 2.0 Å", "bare_work_function_eV": 5.02}, "film": {"formula": "ZrRu", "space_group": "Pm-3m", "lattice_lengths_A": [3.254, 3.254, 3.254], "face": "(110)", "cells_in_the_ending": 1, "outer_planes_before_relaxing": "ZrRu, ZrRu at 2.3 Å", "on_the_relaxed_bare_face": "each element's outermost atom lies at a depth of 0.0 Å for Zr and 0.2 Å for Ru", "note": "The lattice lengths are the unstrained crystal's, and the bare levels the strained film's.", "bare_work_function_eV": 4.26}, "fit": "3 cells of ZrRu(110) on 8 of Fe(110), with [1-11] along [001], in 46.1 Å² and 78 atoms; the film is strained by +1.3% and +1.3% in the plane and −1.2% along its normal", "values": {"work_of_separation_J_per_m2": 4.36, "shortest_distance_across_A": 2.56, "contact_potential_eV": -0.76}, "standard_errors": {}, "definitions": {"work_of_separation_J_per_m2": "The energy to part the interface into two relaxed slabs, with the film still strained.", "shortest_distance_across_A": "The shortest distance between an atom of the substrate and one of the film.", "contact_potential_eV": "The film's work function less the substrate's, on the bare faces that join."}, "search": ["the learned potential PET-MAD, with D3's dispersion, relaxed 32 placings, and has a work of separation of 5.36 J/m² for this one", "ZrRu ends, before relaxing and in one cell of its face, in ZrRu, ZrRu at 2.3 Å", "the potential has no spin, and was given Cr in place of Fe", "in the search, ferromagnetic Fe kept its bulk's structure throughout"], "other_endings": [], "bonding": "shortest distance across 2.56 Å (Ru–Fe, the film's atom first); contacts within 1.17 times their covalent radii and 0.7 Å of both atoms' shortest: Ru–Fe 21.7 per nm² at 2.56–3.11 Å, Zr–Fe 21.7 per nm² at 2.64–3.10 Å", "structure": {"cell_A": [[3.297, 4.662, 0.0], [-6.593, 4.662, 0.0], [0.0, 0.0, 34.56]], "symbols": "Fe Fe Fe Fe Fe Fe Fe Fe Fe Fe Fe Fe Fe Fe Fe Fe Fe Fe Fe Fe Fe Fe Fe Fe Fe Fe Fe Fe Fe Fe Fe Fe Fe Fe Fe Fe Fe Fe Fe Fe Fe Fe Fe Fe Fe Fe Fe Fe Zr Ru Zr Ru Zr Ru Zr Ru Zr Ru Zr Ru Zr Ru Zr Ru Zr Ru Zr Ru Zr Ru Zr Ru Zr Ru Zr Ru Zr Ru", "substrate_atoms": 48, "positions_from_the_learned_potential_A": [[-2.47, 3.5, 6.5], [-3.3, 2.33, 8.52], [-2.47, 3.5, 10.54], [-3.3, 2.33, 12.56], [-2.47, 3.5, 14.58], [-3.3, 2.33, 16.6], [-3.3, 5.83, 6.5], [-4.12, 4.66, 8.52], [-3.3, 5.83, 10.54], [-4.12, 4.66, 12.56], [-3.3, 5.83, 14.58], [-4.12, 4.66, 16.6], [-5.77, 5.83, 6.5], [0.0, 0.0, 8.52], [0.82, 1.17, 10.54], [0.0, 0.0, 12.56], [0.82, 1.17, 14.58], [0.0, 0.0, 16.6], [-0.0, 3.5, 6.5], [-0.82, 2.33, 8.52], [-0.0, 3.5, 10.54], [-0.82, 2.33, 12.56], [-0.0, 3.5, 14.58], [-0.82, 2.33, 16.6], [-0.82, 5.83, 6.5], [-1.65, 4.66, 8.52], [-0.82, 5.83, 10.54], [-1.65, 4.66, 12.56], [-0.82, 5.83, 14.58], [-1.65, 4.66, 16.6], [-1.65, 8.16, 6.5], [-2.47, 6.99, 8.52], [-1.65, 8.16, 10.54], [-2.47, 6.99, 12.56], [-1.65, 8.16, 14.58], [-2.47, 6.99, 16.6], [-4.12, 8.16, 6.5], [-4.94, 6.99, 8.52], [-4.12, 8.16, 10.54], [-4.94, 6.99, 12.56], [-4.12, 8.16, 14.58], [-4.94, 6.99, 16.6], [1.65, 5.83, 6.5], [0.82, 4.66, 8.52], [-1.65, 1.17, 10.54], [0.82, 4.66, 12.56], [-1.65, 1.17, 14.58], [0.82, 4.66, 16.6], [-0.23, 4.17, 28.06], [-1.88, 1.84, 27.83], [1.97, 4.95, 25.78], [-0.78, 5.73, 25.77], [-0.23, 4.17, 23.47], [-1.88, 1.84, 23.47], [1.96, 4.95, 21.2], [-0.78, 5.73, 21.22], [-0.27, 4.12, 18.94], [-1.86, 1.71, 18.88], [-1.33, 7.28, 28.06], [-2.98, 4.95, 27.83], [-2.43, 3.4, 25.78], [-5.18, 4.17, 25.77], [-1.33, 7.28, 23.47], [-2.98, 4.95, 23.47], [-2.43, 3.4, 21.19], [-5.18, 4.18, 21.21], [-1.31, 7.34, 18.95], [-3.0, 5.08, 18.89], [-5.73, 5.72, 28.06], [-4.08, 8.06, 27.83], [-3.53, 6.5, 25.78], [0.32, 2.62, 25.77], [-5.72, 5.73, 23.47], [-4.08, 8.06, 23.47], [-3.52, 6.51, 21.2], [0.31, 2.61, 21.21], [-5.72, 5.75, 18.92], [-4.09, 8.08, 18.87]], "relaxed_positions_A": [[-2.47, 3.5, 6.5], [-3.3, 2.33, 8.52], [-2.47, 3.5, 10.54], [-3.3, 2.33, 12.56], [-2.47, 3.5, 14.58], [-3.28, 2.32, 16.59], [-3.3, 5.83, 6.5], [-4.12, 4.66, 8.52], [-3.3, 5.83, 10.54], [-4.12, 4.66, 12.56], [-3.3, 5.82, 14.58], [-4.14, 4.62, 16.64], [-5.77, 5.83, 6.5], [0.0, 0.0, 8.52], [0.82, 1.17, 10.54], [0.0, 0.0, 12.56], [0.83, 1.17, 14.59], [0.01, -0.03, 16.59], [0.0, 3.5, 6.5], [-0.82, 2.33, 8.52], [0.0, 3.5, 10.54], [-0.82, 2.33, 12.56], [-0.0, 3.5, 14.58], [-0.79, 2.36, 16.64], [-0.82, 5.83, 6.5], [-1.65, 4.66, 8.52], [-0.82, 5.83, 10.54], [-1.65, 4.66, 12.56], [-0.82, 5.83, 14.55], [-1.65, 4.69, 16.6], [-1.65, 8.16, 6.5], [-2.47, 6.99, 8.52], [-1.65, 8.16, 10.54], [-2.47, 7.0, 12.56], [-1.65, 8.16, 14.57], [-2.51, 6.95, 16.58], [-4.12, 8.16, 6.5], [-4.94, 6.99, 8.52], [-4.12, 8.16, 10.54], [-4.95, 6.99, 12.56], [-4.12, 8.16, 14.58], [-4.96, 7.0, 16.6], [1.65, 5.83, 6.5], [0.82, 4.66, 8.52], [-1.65, 1.17, 10.54], [0.83, 4.66, 12.56], [-1.65, 1.17, 14.58], [0.86, 4.71, 16.58], [-0.24, 4.18, 28.03], [-1.89, 1.84, 27.8], [1.96, 4.95, 25.75], [-0.79, 5.73, 25.74], [-0.23, 4.18, 23.44], [-1.88, 1.85, 23.44], [1.96, 4.95, 21.17], [-0.78, 5.73, 21.2], [-0.25, 4.16, 18.92], [-1.87, 1.78, 18.89], [-1.33, 7.28, 28.03], [-2.98, 4.95, 27.8], [-2.43, 3.4, 25.75], [-5.18, 4.18, 25.74], [-1.33, 7.29, 23.44], [-2.98, 4.96, 23.44], [-2.43, 3.4, 21.16], [-5.18, 4.19, 21.19], [-1.33, 7.31, 18.92], [-3.0, 5.02, 18.9], [-5.73, 5.73, 28.03], [-4.08, 8.06, 27.8], [-3.53, 6.51, 25.75], [0.31, 2.62, 25.74], [-5.73, 5.73, 23.44], [-4.08, 8.06, 23.44], [-3.52, 6.52, 21.17], [0.31, 2.62, 21.19], [-5.73, 5.74, 18.92], [-4.09, 8.08, 18.88]], "largest_force_eV_per_A": 0.057}, "run_times": ["structure search with the learned potential PET-MAD and D3 (78 atoms): 115 s on 16 vCPUs (AMD EPYC).", "r²SCAN+rVV10 relaxation of a slab in our DFT code, 3 runs (30 to 78 atoms): 52 to 860 s each on 16 vCPUs (AMD EPYC).", "r²SCAN+rVV10 single point of a slab in our DFT code, 3 runs (30 to 78 atoms): 29 to 468 s each on 16 vCPUs (AMD EPYC, Intel Xeon)."]}